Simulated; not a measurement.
{"formula": "Ni3IrTe8", "space_group": "C2/m", "property": "Mössbauer parameters", "of": {"nucleus": "193Ir"}, "method": {"name": "r²SCAN+rVV10", "program": "dft", "known_error": "These runs use's own PAW data, which differ from the ground state's."}, "notes": ["Spin–orbit coupling is left out, which can move the gradients at and beside Ir and Te. In our tests it moved some heavy elements' by next to nothing, and Bi's in Bi₂Se₃ by over half."], "values": {"sites": {"Ir": {"isomer_shift_mm_per_s": -0.59, "quadrupole_splitting_mm_per_s": 1.45, "Vzz_1e21_V_per_m2": 9.36, "asymmetry": 0.19, "Vzz_axis": "at 66° to its shortest bond (to Te)"}}}, "structure": {"cell": {"a": 10.622, "b": 7.783, "c": 8.548, "beta": 127.95}, "sites": [["Ni", "2a", 0, 0, 0], ["Ni", "4f", 0.25, 0.25, 0.5], ["Ir", "2b", 0, 0.5, 0], ["Te", "4i", 0.0487, 0, 0.3346], ["Te", "4i", 0.4499, 0, 0.6584], ["Te", "8j", 0.2084, 0.246, 0.1655]], "relaxed_in": "r²SCAN+rVV10", "starting_structure": "a calculated one from the Alexandria database"}, "ground_state": {"method": "r²SCAN+rVV10", "program": "dft", "energy_above_hull_meV_per_atom": 5, "magnetic_order": "none"}, "notes_on_the_results": {"notes": ["The parameters are for atoms at rest. Velocities are for the γ ray of 73 keV. The splitting has the sign of eQVzz, for the ground level's tabulated quadrupole moment Q of +751 mb (Stone, IAEA, INDC(NDS)-0833, 2021).", "By Löwdin's projections in the DFT code, Ir's d orbitals hold 8.15 electrons, and dxy + dx²−y² − (dxz + dyz)/2 − dz² is 0.00, with z along the axis of Vzz. These counts move charge from anions to cations, so they compare only between sites with like neighbours, and to about 0.03 electron. A positive imbalance makes Vzz more positive, but uneven p orbitals, which aren't counted, often outweigh it.", "The isomer shift is against Ir metal, from the density at the nucleus by a straight line that is fitted to the measured shifts of 7 sites. So few sites make the known error itself unsure, and five of them are complex ions, which we calculated in salts of our own choice."]}, "run_times": {"this_property": ["r²SCAN+rVV10 single point with electric field gradients (12 atoms, 640 k-points): 1.7 min on 16 vCPUs (Intel Xeon).", "r²SCAN+rVV10 single point with electric field gradients on a coarser k-mesh as a check (12 atoms, 336 k-points): 2.5 min on 4 vCPUs (Intel Xeon).", "r²SCAN+rVV10 single point (12 atoms, 336 k-points): 31 s on 16 vCPUs (AMD EPYC).", "Together these used 45 vCPU-minutes."]}}